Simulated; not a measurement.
{"formula": "Ca2NiRh4As3", "space_group": "P-4m2", "property": "orbital make-up of the electronic states", "method": {"name": "r²SCAN, with Löwdin's projections of the states", "program": "our DFT code", "known_error": "In our tests on 61 crystals, our DFT code and VASP agreed within 0.05 eV on a centre and 1 point on a share nine times in ten, but another choice of orbitals often changes a share by 10 to 60% of itself, and typically moves a centre by 0.1 eV, or by 0.3 for an early metal's d and 0.7 for a metal's p."}, "notes": ["Our DFT code projects the states on free atoms' orbitals, made orthogonal by Löwdin's method, and our own script averages over energy, so counts and shares are approximate.", "A shell's centre is the mean energy of the middle 80% of its filled states, over all its element's atoms, and its marks are the means around their 10% and 90% points. Its count includes its share of the bonds, so a formally empty shell has one too.", "Energies are from the Fermi level, and states are counted down to −12 eV, or −17 for As 4s and As 4p. A shell may have gaps between its marks, so its centre is a mean and needn't be a level. Weight in a distant band can pull a mark far out, and the centre too.", "Densities of states are of both spins, and are converged to about 5%, except beside narrow peaks and in dips. Those at the Fermi level are averaged over about 0.1 eV, so beside a steep edge they take in its tail.", "The rest of the states lies in shells that aren't named, such as most elements' outer s, or in no orbital, as between the atoms. Most metals' empty p shells aren't projected on, so their neighbours' counts and shares take in part of that weight.", "The empty d shell of Ca is projected on for the shares, and not for the counts.", "The d shell of Ca is wide enough to take in part of the neighbours' states, so its weight at the Fermi level can be too high.", "The remaining notes are on the crystal's structure and ground state.", "r²SCAN can give a metal moments that are too large, or that the real one lacks, and can choose the wrong order."], "structure": {"cell": {"a": 4.148, "c": 10.027}, "sites": [["Ca", "2g", 0, 0.5, 0.2414], ["Ni", "1a", 0, 0, 0], ["Rh", "1c", 0.5, 0.5, 0.5], ["Rh", "1d", 0, 0, 0.5], ["Rh", "2g", 0, 0.5, 0.8743], ["As", "1b", 0.5, 0.5, 0], ["As", "2g", 0, 0.5, 0.6373]], "relaxed_in": "r²SCAN", "starting_structure": "a calculated one from the Alexandria database"}, "values": {"filled_shells": {"Ni 3d": {"electrons_per_atom": 8.8, "centre_eV": -1.93, "lower_mark_eV": -3.6, "upper_mark_eV": -0.6}, "Rh 4d": {"electrons_per_atom": 8.4, "centre_eV": -2.95, "lower_mark_eV": -5.2, "upper_mark_eV": -1.1}, "As 4s": {"electrons_per_atom": 1.6, "centre_eV": -12.18, "lower_mark_eV": -12.6, "upper_mark_eV": -7.6}, "As 4p": {"electrons_per_atom": 3.7, "centre_eV": -4.48, "lower_mark_eV": -6.0, "upper_mark_eV": -1.0}}, "states_at_the_fermi_level_per_eV_per_atom": 0.51, "mean_states_per_eV_per_atom_in_ranges_from_the_fermi_level": {"−1.5 to 0 eV": 0.79, "−0.3 to 0 eV": 0.57, "0 to 0.3 eV": 0.56, "0 to 1.5 eV": 0.52}, "shares_at_the_fermi_level_percent": {"Rh 4d": 39, "As 4p": 25, "Ni 3d": 15, "Ca 3d": 12, "As 4s": 2, "the rest": 7}, "states_at_the_fermi_level_per_eV_per_atom_of_its_element": {"Ca 3d": 0.3, "Ni 3d": 0.79, "Rh 4d": 0.5, "As 4s": 0.031, "As 4p": 0.42}}, "ground_state": {"method": "r²SCAN", "program": "our DFT code", "energy_above_hull_meV_per_atom": 43, "magnetic_order": "ferromagnetic"}, "notes_on_the_results": {"notes": ["Within 1.5 eV of the Fermi level the density of states, per eV and atom and averaged over about 0.1 eV, is highest (1.08) at −0.95 eV. Within 1.5 eV of the Fermi level it is lowest (0.35) at the upper end of that range."]}, "run_times": {"this_property": ["Our DFT code, r²SCAN single point with density of states, 2 runs (10 atoms, 324 k-points, 1,792-point k-mesh for the density of states, spin-polarised): 77 to 87 s each on 16 vCPUs (AMD EPYC).", "Of these, the runs added for the analysis of the shells (methods run: r²SCAN) used 21 vCPU-minutes.", "Of these, the runs added for the analysis of the Fermi level (methods run: r²SCAN) used 23 vCPU-minutes.", "A calculation may also rest on runs that weren't added for it."]}}